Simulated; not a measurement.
{"formula": "Na4Ce3MnSe8", "space_group": "R-3m", "property": "orbital make-up of the electronic states", "method": {"name": "r²SCAN+rVV10, with Löwdin's projections of the states", "program": "our DFT code", "known_error": "In our tests on 61 crystals, our DFT code and VASP agreed within 0.05 eV on a centre and 1 point on a share nine times in ten, but another choice of orbitals often changes a share by 10 to 60% of itself, and typically moves a centre by 0.1 eV, or by 0.3 for an early metal's d and 0.7 for a metal's p."}, "notes": ["Our DFT code projects the states on free atoms' orbitals, made orthogonal by Löwdin's method, and our own script averages over energy, so counts and shares are approximate.", "A shell's centre is the mean energy of the middle 80% of its filled states, over all its element's atoms, and its marks are the means around their 10% and 90% points. Its count includes its share of the bonds, so a formally empty shell has one too.", "Energies are from the Fermi level, and states are counted down to −12 eV, or −17 for Ce 5d and Se 4p. A shell may have gaps between its marks, so its centre is a mean and needn't be a level. Weight in a distant band can pull a mark far out, and the centre too.", "Densities of states are of both spins, and are converged to about 5%, except beside narrow peaks and in dips. Those at the Fermi level are averaged over about 0.1 eV, so beside a steep edge they take in its tail.", "Most metals' empty p shells aren't projected on, so their neighbours' counts and shares take in part of that weight.", "The d shell of Ce is wide enough to take in part of the neighbours' states, so its weight in the filled states and at the Fermi level can be too high.", "These states are calculated without spin–orbit coupling, which would split Ce 4f and Se 4p.", "The remaining notes are on the crystal's structure and ground state.", "r²SCAN leaves the 4f electron of trivalent Ce at the Fermi level, which can make an insulator a metal. A partly filled 4f shell has several states in r²SCAN, and a calculation can end in one that is up to 0.1 eV per atom above the lowest.", "Without a U, r²SCAN+rVV10 can turn an insulating sulfide or selenide with moments into a metal, as r²SCAN did GaV₄S₈ in our tests, though most such metals had no gap in HSE06 either.", "r²SCAN+rVV10 can give a metal moments that are too large, or that the real one lacks, and can choose the wrong order."], "caution": "The crystal's structure or ground state is in some doubt; see the notes after the results.", "values": {"filled_shells": {"Ce 5d": {"electrons_per_atom": 1.9, "centre_eV": null, "lower_mark_eV": null, "upper_mark_eV": -1.8}, "Ce 4f": {"electrons_per_atom": 1.1, "centre_eV": -0.56, "lower_mark_eV": -2.0, "upper_mark_eV": 0.0}, "Mn 3d": {"electrons_per_atom": 5.3, "centre_eV": -3.16, "lower_mark_eV": -3.8, "upper_mark_eV": -1.4}, "Se 4p": {"electrons_per_atom": 4.8, "centre_eV": -2.33, "lower_mark_eV": -3.6, "upper_mark_eV": -1.3}}, "states_at_the_fermi_level_per_eV_per_atom": 0.88, "mean_states_per_eV_per_atom_in_ranges_from_the_fermi_level": {"−1.5 to 0 eV": 0.45, "−0.3 to 0 eV": 0.42, "0 to 0.3 eV": 0.21, "0 to 1.5 eV": 1.18}, "shares_at_the_fermi_level_percent": {"Ce 4f": 99}, "states_at_the_fermi_level_per_eV_per_atom_of_its_element": {"Ce 5d": 0.009, "Ce 4f": 4.66, "Mn 3d": 0.005, "Se 4p": 0.006}}, "structure": {"cell": {"a": 8.341, "c": 20.536}, "sites": [["Na", "3a", 0, 0, 0], ["Na", "9e", 0.5, 0, 0], ["Ce", "9d", 0.5, 0, 0.5], ["Mn", "3b", 0, 0, 0.5], ["Se", "6c", 0, 0, 0.2473], ["Se", "18h", 0.1614, 0.8386, 0.577]], "relaxed_in": "r²SCAN+rVV10", "starting_structure": "a calculated one from the Alexandria database"}, "ground_state": {"method": "r²SCAN+rVV10", "program": "our DFT code", "energy_above_hull_meV_per_atom": 14, "magnetic_order": "ferromagnetic", "kind_of_order_is_decided_in_this_method": false}, "notes_on_the_results": {"notes": ["Part of Ce 5d lies far down, among the s bands, which pull its lower mark down to −11.5 eV, and can pull its centre too, which comes out at −3.57 eV, so neither is given as a value.", "Within 1.5 eV of the Fermi level the density of states, per eV and atom and averaged over about 0.1 eV, is highest (5.01) at +1.45 eV. Unaveraged, it is under 0.002, as in a gap or a very light band, from about +0.02 to +0.72 eV.", "The remaining notes are on the crystal's structure and ground state.", "The magnetic order is undecided, since the lowest states are too close to rank with confidence.", "The ground state's Fermi level lies less than 0.1 eV below a gap of about 0.7 eV, with 1 hole between them for every 16 atoms."]}, "run_times": {"this_property": ["Our DFT code, r²SCAN+rVV10 single point with density of states (16 atoms, 5×5×5 k-mesh, 10×10×10 k-mesh for the density of states, spin-polarised): 2.8 min on 16 vCPUs (Intel Xeon)."]}}